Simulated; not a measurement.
{"formula": "C12H19NO7", "space_group": "P2_1", "property": "electric field gradients and quadrupole couplings", "method": {"name": "r²SCAN+rVV10", "program": "dft", "known_error": "In our tests on 74 crystals, 83 quadrupole couplings of various elements lay typically 10% from the measured ones, and within 25% four times in five, though small ones can be far off."}, "notes": ["The gradients are for atoms at rest. Vzz is the tensor's principal value of largest size. A coupling is the size of eQVzz/h, for the isotope's tabulated quadrupole moment Q (Stone, IAEA, INDC(NDS)-0833, 2021). A site's number counts its element's sites in the structure's order.", "Our tests had no ²H, and no ¹⁴N in a molecule. Where water or a CH₃, NH₃ or NH₄ group turns, a measured coupling is an average, and can be far smaller.", "The remaining notes are on the crystal's structure and ground state.", "In a crystal of molecules, the gap in r²SCAN+rVV10 was typically 35 to 45% narrower than by G₀W₀ in our tests."], "caution": "Some of these results are doubtful; see the notes after them.", "values": {"sites": {"C1": {"Vzz_1e21_V_per_m2": 0.96, "asymmetry": 0.58}, "C2": {"Vzz_1e21_V_per_m2": 3.78, "asymmetry": 0.49}, "C3": {"Vzz_1e21_V_per_m2": 2.87, "asymmetry": 0.37}, "C4": {"Vzz_1e21_V_per_m2": 4.4, "asymmetry": 0.27}, "C5": {"Vzz_1e21_V_per_m2": 3.49, "asymmetry": 0.99}, "C6": {"Vzz_1e21_V_per_m2": 3.87, "asymmetry": 0.05}, "C7": {"Vzz_1e21_V_per_m2": 5.09, "asymmetry": 0.06}, "C8": {"Vzz_1e21_V_per_m2": 3.43, "asymmetry": 0.09}, "C9": {"Vzz_1e21_V_per_m2": 0.96, "asymmetry": 0.02}, "C10": {"Vzz_1e21_V_per_m2": 3.13, "asymmetry": 0.16}, "C11": {"Vzz_1e21_V_per_m2": 3.33, "asymmetry": 0.4}, "C12": {"Vzz_1e21_V_per_m2": -3.74, "asymmetry": 0.96}, "H1": {"Vzz_1e21_V_per_m2": 2.72, "asymmetry": 0.07, "isotope": "2H", "quadrupole_coupling_size_MHz": 0.188, "highest_NQR_line_MHz": 0.144}, "H2": {"Vzz_1e21_V_per_m2": 2.71, "asymmetry": 0.04, "isotope": "2H", "quadrupole_coupling_size_MHz": 0.187, "highest_NQR_line_MHz": 0.142}, "H3": {"Vzz_1e21_V_per_m2": 2.69, "asymmetry": 0.04, "isotope": "2H", "quadrupole_coupling_size_MHz": 0.186, "highest_NQR_line_MHz": 0.141}, "H4": {"Vzz_1e21_V_per_m2": 2.76, "asymmetry": 0.1, "isotope": "2H", "quadrupole_coupling_size_MHz": 0.191, "highest_NQR_line_MHz": 0.148}, "H5": {"Vzz_1e21_V_per_m2": 2.76, "asymmetry": 0.03, "isotope": "2H", "quadrupole_coupling_size_MHz": 0.191, "highest_NQR_line_MHz": 0.145}, "H6": {"Vzz_1e21_V_per_m2": 2.84, "asymmetry": 0.04, "isotope": "2H", "quadrupole_coupling_size_MHz": 0.196, "highest_NQR_line_MHz": 0.149}, "H7": {"Vzz_1e21_V_per_m2": 2.78, "asymmetry": 0.05, "isotope": "2H", "quadrupole_coupling_size_MHz": 0.192, "highest_NQR_line_MHz": 0.147}, "H8": {"Vzz_1e21_V_per_m2": 3.49, "asymmetry": 0.18, "isotope": "2H", "quadrupole_coupling_size_MHz": 0.241, "highest_NQR_line_MHz": 0.191}, "H9": {"Vzz_1e21_V_per_m2": 2.63, "asymmetry": 0.05, "isotope": "2H", "quadrupole_coupling_size_MHz": 0.182, "highest_NQR_line_MHz": 0.139}, "H10": {"Vzz_1e21_V_per_m2": 2.78, "asymmetry": 0.04, "isotope": "2H", "quadrupole_coupling_size_MHz": 0.192, "highest_NQR_line_MHz": 0.146}, "H11": {"Vzz_1e21_V_per_m2": 2.73, "asymmetry": 0.1, "isotope": "2H", "quadrupole_coupling_size_MHz": 0.188, "highest_NQR_line_MHz": 0.146}, "H12": {"Vzz_1e21_V_per_m2": 2.71, "asymmetry": 0.05, "isotope": "2H", "quadrupole_coupling_size_MHz": 0.187, "highest_NQR_line_MHz": 0.143}, "H13": {"Vzz_1e21_V_per_m2": 2.75, "asymmetry": 0.1, "isotope": "2H", "quadrupole_coupling_size_MHz": 0.19, "highest_NQR_line_MHz": 0.147}, "H14": {"Vzz_1e21_V_per_m2": 2.82, "asymmetry": 0.02, "isotope": "2H", "quadrupole_coupling_size_MHz": 0.195, "highest_NQR_line_MHz": 0.147}, "H15": {"Vzz_1e21_V_per_m2": 2.58, "asymmetry": 0.08, "isotope": "2H", "quadrupole_coupling_size_MHz": 0.178, "highest_NQR_line_MHz": 0.137}, "H16": {"Vzz_1e21_V_per_m2": 3.3, "asymmetry": 0.17, "isotope": "2H", "quadrupole_coupling_size_MHz": 0.228, "highest_NQR_line_MHz": 0.181}, "H17": {"Vzz_1e21_V_per_m2": 2.53, "asymmetry": 0.07, "isotope": "2H", "quadrupole_coupling_size_MHz": 0.175, "highest_NQR_line_MHz": 0.135}, "H18": {"Vzz_1e21_V_per_m2": 2.63, "asymmetry": 0.05, "isotope": "2H", "quadrupole_coupling_size_MHz": 0.181, "highest_NQR_line_MHz": 0.138}, "H19": {"Vzz_1e21_V_per_m2": 2.86, "asymmetry": 0.04, "isotope": "2H", "quadrupole_coupling_size_MHz": 0.198, "highest_NQR_line_MHz": 0.15}, "O1": {"Vzz_1e21_V_per_m2": -18.7, "asymmetry": 0.79, "isotope": "17O", "quadrupole_coupling_size_MHz": 11.5, "highest_NQR_line_MHz": 3.16}, "O2": {"Vzz_1e21_V_per_m2": -19.4, "asymmetry": 0.89, "isotope": "17O", "quadrupole_coupling_size_MHz": 12.0, "highest_NQR_line_MHz": 3.23}, "O3": {"Vzz_1e21_V_per_m2": -13.8, "asymmetry": 0.38, "isotope": "17O", "quadrupole_coupling_size_MHz": 8.56, "highest_NQR_line_MHz": 2.5}, "O4": {"Vzz_1e21_V_per_m2": -19.0, "asymmetry": 0.96, "isotope": "17O", "quadrupole_coupling_size_MHz": 11.7, "highest_NQR_line_MHz": 3.12}, "O5": {"Vzz_1e21_V_per_m2": 15.4, "asymmetry": 0.41, "isotope": "17O", "quadrupole_coupling_size_MHz": 9.52, "highest_NQR_line_MHz": 2.77}, "O6": {"Vzz_1e21_V_per_m2": -14.8, "asymmetry": 0.09, "isotope": "17O", "quadrupole_coupling_size_MHz": 9.17, "highest_NQR_line_MHz": 2.75}, "O7": {"Vzz_1e21_V_per_m2": -16.6, "asymmetry": 0.94, "isotope": "17O", "quadrupole_coupling_size_MHz": 10.2, "highest_NQR_line_MHz": 2.74}, "N": {"Vzz_1e21_V_per_m2": -8.04, "asymmetry": 0.19, "Vzz_axis": "at 86° to the line to its nearest atom, an H", "isotope": "14N", "quadrupole_coupling_size_MHz": 3.97, "highest_NQR_line_MHz": 3.17}}}, "structure": {"cell": {"a": 6.298, "b": 14.729, "c": 7.164, "beta": 107.43}, "sites": [["C", "2a", -0.0018, 0, 0.1328], ["C", "2a", 0.0463, 0.5916, 0.795], ["C", "2a", 0.0668, 0.202, 0.4743], ["C", "2a", 0.0982, 0.2681, 0.8997], ["C", "2a", 0.0605, 0.6844, 0.3766], ["C", "2a", 0.235, 0.1844, 0.8845], ["C", "2a", 0.235, 0.9201, 0.7699], ["C", "2a", 0.297, 0.2434, 0.5729], ["C", "2a", 0.4119, 0.4863, 0.6499], ["C", "2a", 0.4072, 0.2023, 0.7766], ["C", "2a", 0.4581, 0.3908, 0.5932], ["C", "2a", 0.5002, 0.3916, 0.3944], ["H", "2a", 0.0335, 0.2644, 1.0246], ["H", "2a", 0.0271, 0.7482, 0.6394], ["H", "2a", 0.0347, 0.9494, 0.2495], ["H", "2a", 0.0559, 0.9298, 0.7279], ["H", "2a", 0.1435, 0.4786, 0.9883], ["H", "2a", 0.1419, 0.0051, 0.0781], ["H", "2a", 0.1901, 0.3308, 0.9043], ["H", "2a", 0.1891, 0.0688, 0.4672], ["H", "2a", 0.2235, 0.6541, 0.4448], ["H", "2a", 0.251, 0.5083, 0.5533], ["H", "2a", 0.2822, 0.8559, 0.8472], ["H", "2a", 0.3139, 0.1514, 1.0246], ["H", "2a", 0.3215, 0.9766, 0.8588], ["H", "2a", 0.4065, 0.487, 0.8005], ["H", "2a", 0.4043, 0.2289, 0.4809], ["H", "2a", 0.363, 0.6136, 0.1289], ["H", "2a", 0.3928, 0.8625, 0.3011], ["H", "2a", 0.4686, 0.7504, 0.1377], ["H", "2a", 0.5374, 0.5344, 0.6357], ["O", "2a", 0.0663, 0.1245, 0.7678], ["O", "2a", 0.0861, 0.7645, 0.2775], ["O", "2a", 0.1949, 0.6425, 0.8921], ["O", "2a", 0.2667, 0.3389, 0.5845], ["O", "2a", 0.2922, 0.9185, 0.5893], ["O", "2a", 0.3645, 0.371, 0.2416], ["O", "2a", 0.512, 0.12, 0.7507], ["N", "2a", 0.0899, 0.1164, 0.3818]], "relaxed_in": "r²SCAN+rVV10", "starting_structure": "a measured one from the Crystallography Open Database"}, "ground_state": {"method": "r²SCAN+rVV10", "program": "dft", "energy_above_hull_meV_per_atom": 210, "magnetic_order": "none"}, "notes_on_the_results": {"notes": ["By Löwdin's projections, N's p orbital along the axis of Vzz holds 1.62 electrons, and the two across it 1.23 each on average. These counts move charge from anions to cations, so they compare only between sites with like neighbours, and to about 0.03 electron. In our tests such counts followed large changes of a gradient, but not always those of about 10%.", "Where the asymmetry is near 1, Vzz's sign and axis say little.", "The remaining notes are on the crystal's structure and ground state.", "Its volume ends 6% smaller than in the measured structure from which it began. The calculation leaves out thermal and zero-point expansion."]}, "run_times": {"this_property": ["r²SCAN+rVV10 single point with electric field gradients (78 atoms, 64 k-points): 33 s on 16 vCPUs (AMD EPYC).", "r²SCAN+rVV10 single point (78 atoms, 64 k-points): 87 s on 16 vCPUs (Intel Xeon).", "Together these used 32 vCPU-minutes."]}}